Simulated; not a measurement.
{"formula": "LiOH", "space_group": "P4/nmm", "property": "relaxed structure and ground state", "method": {"name": "rVV10", "program": "VASP 6.6.1", "in_general": "The crystal is relaxed with density functional theory in VASP, a plane-wave PAW code, using rVV10, a nonlocal van der Waals functional, with spin. DFT starts from a learned potential's guess (PET-MAD or PET-OMat) where that lies near the starting structure, and from the starting structure too where the guess goes far. A few collinear magnetic orders are tried wherever a moment survives, and the relaxation keeps the starting symmetry unless such an order lowers it. All this is at 0 K, for perfectly ordered crystals, without zero-point energy, spin–orbit coupling or a Hubbard U. VASP gives the energies, forces and stresses, and our own optimiser moves the atoms and the cell, with the stress corrected for the finite cutoff."}, "structure": {"origin_choice": 2, "cell": {"a": 3.529, "c": 4.243}, "sites": [["Li", "2a", 0.75, 0.25, 0], ["O", "2c", 0.25, 0.25, 0.201], ["H", "2c", 0.25, 0.25, 0.4295]], "relaxed_in": "rVV10", "starting_structure": "a measured one from the Crystallography Open Database", "before_relaxation": {"space_group": "P4/nmm", "origin_choice": 2, "cell": {"a": 3.546, "c": 4.334}, "sites": [["Li", "2a", 0.75, 0.25, 0], ["O", "2c", 0.25, 0.25, 0.1941], ["H", "2c", 0.25, 0.25, 0.4072]]}}, "values": {"volume_Å3_per_atom": 8.81, "density_g_per_cm3": 1.51, "formation_energy_eV_per_atom": -1.658, "band_gap_eV": 3.97, "least_direct_gap_eV": 3.97, "magnetic_order": "none"}, "measured": ["Measured at an unlisted temperature: a = 3.546 Å and c = 4.334 Å (Wyckoff, Crystal Structures, volume 1, 1963; COD 9008958). The relaxed volume is 3.0% smaller. In the measured cell, the relaxed fractional coordinates put every atom within 0.10 Å of its measured place."], "notes_on_the_results": {"notes": ["Relaxed LiOH: space group P4/nmm, 6 atoms in the primitive cell, 8.81 Å³ per atom, 1.51 g/cm³", "Neighbours: Li has 4 O at 1.96 Å [LiO₄, with angles of 101 and 128°]. O has 1 H at 0.97 Å and 4 Li at 1.96 Å. H has 1 O at 0.97 Å, and faces 4 O at 2.95 Å (O–H···O 122°, beyond van der Waals contact). The shortest Li–Li distance is 2.50 Å.", "The strongest bonds, judged by their lengths, form layers, and the shortest contact between those is H–H at 2.57 Å. Between atoms other than H it is O–O at 3.56 Å.", "Formation energy: −1.658 eV per atom, from bcc Li (space group Im-3m), O₂ molecules and H₂ molecules.", "Magnetism: no moments survive from a start with parallel spins.", "Band gap (rVV10): 3.97 eV, direct, at Γ."]}, "run_times": {"this_calculation": ["VASP, rVV10 single point (6 atoms, 5×5×5 k-mesh, spin-polarised, light settings): 19 s on 16 vCPUs (AMD EPYC).", "The learned potential PET-OMat, finite-difference Hessian to precondition DFT's relaxation, 2 runs (6 atoms): 11 s each on 4 vCPUs (AMD EPYC).", "VASP, rVV10 relaxation, 2 runs (6 atoms): 41 s (5×5×5 k-mesh, 4 steps) and 64 s (360 k-points, 3 steps) on 16 vCPUs.", "VASP, rVV10 single point with band energies (6 atoms, 192 k-points, bands at 126 k-points): 33 s on 16 vCPUs (AMD EPYC).", "Together these used 43 vCPU-minutes."]}}